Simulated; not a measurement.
{"formula": "KAg3F4", "space_group": "Pm-3n", "property": "orbital make-up of the electronic states", "method": {"name": "r²SCAN, with Löwdin's projections of the states", "program": "our DFT code", "known_error": "In our tests on 61 crystals, our DFT code and VASP agreed within 0.05 eV on a centre and 1 point on a share nine times in ten, but another choice of orbitals often changes a share by 10 to 60% of itself, and typically moves a centre by 0.1 eV, or by 0.3 for an early metal's d and 0.7 for a metal's p."}, "notes": ["Our DFT code projects the states on free atoms' orbitals, made orthogonal by Löwdin's method, and our own script averages over energy, so counts and shares are approximate.", "A shell's centre is the mean energy of the middle 80% of its filled states, over all its element's atoms, and its marks are the means around their 10% and 90% points. Its count includes its share of the bonds, so a formally empty shell has one too.", "What a shell has below the lowest energy that is counted, as in the 2s bands of N, O and F, is left out, so its count can be short.", "Energies are from the valence-band top, and states are counted down to −12 eV, or −17 for K 3p. A shell may have gaps between its marks, so its centre is a mean and needn't be a level. Weight in a distant band can pull a mark far out, and the centre too.", "The shares of the highest filled and the lowest empty state are means over any states that are degenerate with them. Those within 0.3 eV can differ, since a flatter band nearby can outweigh that state.", "The remaining notes are on the crystal's structure and ground state.", "r²SCAN puts Cu's and Ag's filled d levels too high, so such a compound's gap is typically 1 to 2 eV too narrow, and can close."], "caution": "Some of these results are doubtful; see the notes after them.", "values": {"filled_shells": {"K 3p": {"electrons_per_atom": 6.0, "centre_eV": -12.61, "lower_mark_eV": -12.7, "upper_mark_eV": -12.5}, "Ag 4d": {"electrons_per_atom": 9.9, "centre_eV": -2.12, "lower_mark_eV": -4.1, "upper_mark_eV": -0.8}, "F 2p": {"electrons_per_atom": 5.7, "centre_eV": -4.31, "lower_mark_eV": -5.3, "upper_mark_eV": -1.9}}, "shares_within_0.3_eV_of_the_valence_band_top_percent": {"Ag 4d": 66, "F 2p": 33, "the rest": 1}, "shares_within_0.3_eV_of_the_conduction_band_bottom_percent": {"Ag 4d": 11, "F 2p": 3, "the rest": 87}, "shares_of_the_highest_filled_state_percent": {"Ag 4d": 65, "F 2p": 35}, "shares_of_the_lowest_empty_state_percent": {"Ag 4d": 11, "the rest": 89}}, "structure": {"cell": {"a": 6.486}, "sites": [["K", "2a", 0, 0, 0], ["Ag", "6c", 0.25, 0, 0.5], ["F", "8e", 0.25, 0.25, 0.25]], "relaxed_in": "r²SCAN", "starting_structure": "a calculated one from the Alexandria database"}, "ground_state": {"method": "r²SCAN", "program": "our DFT code", "energy_above_hull_meV_per_atom": 66, "magnetic_order": "none"}, "notes_on_the_results": {"notes": ["The highest energy at which K 3p holds most of the states is −12.53 eV, and the next band begins 6.85 eV above that.", "The rest of the states lies in shells that aren't named, such as most elements' outer s, or in no orbital, as between the atoms. At the conduction-band bottom it is so large that the named shells are a poor description. Most metals' empty p shells aren't projected on, so their neighbours' counts and shares take in part of that weight."]}, "run_times": {"this_property": ["Our DFT code, r²SCAN single point with density of states (16 atoms, 5×5×5 k-mesh, 9×9×9 k-mesh for the density of states): 22 s on 16 vCPUs (Intel Xeon)."]}}